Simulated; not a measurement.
{"formula": "CsSbCl4F2", "space_group": "P4_2/m", "property": "refractive index and optical absorption", "method": {"name": "r²SCAN+rVV10 by independent particles, moved to HSE06's gap, without excitons, local fields, phonons or spin–orbit coupling", "program": "dft", "known_error": "In our tests on 54 crystals with direct gaps over 1.2 eV, it missed the refractive index measured below the gap by 3% on average, while Abbe numbers were about a quarter too high, and absorption near the edge was often only half the measured."}, "notes": ["If p, d or f levels of Sb form a band edge, spin–orbit coupling mixes them, which can brighten a weak or forbidden transition, though not one that parity forbids, and can shrink the spread between polarisations.", "The onsets share the error of HSE06's gap. In our tests on 31 oxides and halides of Zn, Cd, Ga, In, Ge, Sn or Sb, HSE06's gap was nearly always narrower than the measured one, by 0.55 eV on average.", "The remaining notes are on the crystal's structure and ground state.", "The gap of a halide in r²SCAN+rVV10 is typically 25 to 35% too narrow, by our tests."], "structure": {"cell": {"a": 6.82, "c": 11.142}, "sites": [["Cs", "2e", 0, 0, 0.25], ["Sb", "2c", 0, 0.5, 0], ["Cl", "8k", 0.2376, 0.4468, 0.1501], ["F", "4j", 0.059, 0.7786, 0]], "relaxed_in": "r²SCAN+rVV10", "starting_structure": "a calculated one, made by putting other elements into a structure from the Materials Project or the Crystallography Open Database and relaxing it with the learned potential PET-OMat"}, "values": {"refractive_index_at_long_wavelengths": 1.58, "electronic_permittivity": 2.49, "refractive_index_at_589_nm": 1.6, "refractive_index_at_589_nm_by_polarisation": {"across c": 1.58, "along c": 1.64}, "birefringence_at_long_wavelengths": 0.054, "birefringence_at_589_nm": 0.06, "abbe_number": 34, "onset_of_direct_absorption_at_1_per_μm_eV": 4.29, "onset_above_band_gap_eV": 0.6, "onset_of_direct_absorption_at_10_per_μm_eV": 4.91, "direct_absorption_at_589_nm_per_μm": 0, "efficiency_of_an_ideal_solar_cell_0.5_μm_thick_by_direct_absorption_percent": 0.0}, "ground_state": {"method": "r²SCAN+rVV10", "program": "dft", "energy_above_hull_meV_per_atom": 56, "magnetic_order": "none"}, "notes_on_the_results": {"notes": ["Every transition is moved up by 0.90 eV, which makes the least direct gap 3.70 eV, as in HSE06. That is also its band gap.", "The transition across r²SCAN+rVV10's least direct gap, at Γ, is forbidden or nearly so: its Kane energy 2|p|²/m is under 0.01 eV. The first transition at that point whose mean Kane energy is 1 eV or more lies 2.32 eV higher.", "Direct absorption that is under 1 per μm, but can still matter in a thick piece, begins at the least direct gap of 3.70 eV.", "Some polarisation reaches 1 per μm at 4.26 eV, and at 4.48 eV all of them do, a spread of 0.22 eV. By axis, it is first reached at 4.26 eV across c and 4.48 eV along c.", "Up to 11 eV, the mean ε₂, smoothed by 0.1 eV, has 5 peaks, of which the lowest in energy and the most prominent are 1.3 at 5.1 eV, 1.4 at 6.8 eV, 3.7 at 8.9 eV and 3.3 at 9.5 eV."]}, "run_times": {"this_property": ["HSE06 single point with band energies (16 atoms, 18 k-points, bands at 4 k-points): 26 s on 16 vCPUs (Intel Xeon).", "r²SCAN+rVV10 single point with independent-particle optics (16 atoms, 36 k-points, 18-point k-mesh for the optics, 156 bands, k·p interpolation between the k-points): 65 s on 4 vCPUs (Intel Xeon).", "r²SCAN+rVV10 single point with independent-particle optics (16 atoms, 36 k-points, 1 k-point for the optics, 37 empty bands): 38 s on 4 vCPUs (Intel Xeon).", "Together these used 14 vCPU-minutes."]}}